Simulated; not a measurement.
{"formula": "Na3UO4", "space_group": "P2/c", "property": "band gap", "method": {"name": "HSE06, without phonons or spin–orbit coupling", "program": "dft", "known_error": "We have no test on such magnets, and in our tests on four magnetic dioxides of actinides HSE06 missed the measured gap by 0.3 eV on average."}, "notes": ["Spin–orbit coupling, which is left out, splits a partly filled f shell, and may change this gap markedly.", "Coordinates of k are in the reciprocal axes of the conventional cell.", "The remaining notes are on the crystal's structure and ground state.", "The ground state's moments on uranium are the spins alone, without the orbital moments that spin–orbit coupling brings. The real moments on uranium, and their order, may be quite different, or they may vanish.", "r²SCAN+U can choose the wrong magnetic order, or give one to a crystal that really has none."], "caution": "The crystal's structure or ground state is in some doubt; see the notes after the results.", "values": {"band_gap_eV": 3.7, "gap_type": "indirect, but nearly direct", "valence_top_at": "zone-boundary point k = (0, 0.5, 0.5)", "conduction_bottom_at": "zone-boundary point k = (0.5, 0, 0)", "least_direct_gap_eV": 3.73, "least_direct_gap_at": "Γ", "band_gap_with_spin_orbit_eV": null, "sizes_of_the_largest_moments_within_atomic_spheres_μB": {"U": 0.85}}, "structure": {"cell": {"a": 5.836, "b": 6.75, "c": 5.906, "beta": 110.49}, "sites": [["Na", "2e", 0, 0.0957, 0.25], ["Na", "2e", 0, 0.6327, 0.25], ["Na", "2f", 0.5, 0.8771, 0.25], ["U", "2f", 0.5, 0.3605, 0.25], ["O", "4g", 0.2689, 0.15, 0.0332], ["O", "4g", 0.2924, 0.4026, 0.5049]], "relaxed_in": "r²SCAN+U (U = 1 eV on uranium)", "starting_structure": "a calculated one from the Alexandria database"}, "ground_state": {"method": "r²SCAN+U", "program": "dft", "energy_above_hull_meV_per_atom": 6, "band_gap_eV": 2.37, "band_gap_with_spin_orbit_eV": 2.15, "magnetic_order": "antiferromagnetic"}, "notes_on_the_results": {"notes": ["HSE06 with spin–orbit coupling isn't set up here for magnets. The change that the coupling makes in r²SCAN+U would leave a gap of 3.48 eV, but what it does to this partly filled shell there needn't hold in HSE06.", "The remaining notes are on the crystal's structure and ground state.", "The crystal lies 6 meV per atom above another structure of this formula, one built by analogy with a form of Na₃NpO₄, in space group Fmmm."]}, "run_times": {"this_property": ["HSE06 single point with band energies, 2 runs (16 atoms, 36 k-points, bands at 6 k-points, spin-polarised): 2.5 to 4.1 min each on 16 vCPUs.", "PBEsol+U single point, 2 runs (16 atoms, 20 k-points, spin-polarised): 13 to 17 s each on 4 vCPUs (Intel Xeon).", "PBEsol+U search for the lowest filling of the orbitals (16 atoms, 20 k-points, spin-polarised, light settings): 23 s on 4 vCPUs (Intel Xeon).", "Together these used 1.8 vCPU-hours."]}}